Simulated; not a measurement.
{"formula": "TiTa3Nb3", "space_group": "P2_1/m", "property": "Bader charges", "method": {"name": "r²SCAN, with Bader's analysis of the density", "program": "our DFT code", "known_error": "In our tests on over 100 crystals, our DFT code's and VASP's mean charges of an element differed by 0.01 e in the median, and by about 0.3 e at most, in perchlorates, where our DFT code's match a calculation with all the electrons."}, "notes": ["Sites are numbered by element in the order of the structure's list, and are given only where an element's atoms differ by 0.05 e or more.", "A Bader charge is not an oxidation state: in a salt it's usually smaller, and in an alloy it also counts how the atoms share the space.", "Our own script averages the atoms' charges, and gives any maximum of the density on a bond between two like atoms of a non-metal or metalloid to those atoms.", "Electrons between the atoms, as in an electride, count as an atom's unless the density has a maximum there.", "The values leave out spin–orbit coupling."], "structure": {"cell": {"a": 7.189, "b": 4.657, "c": 8.065, "beta": 111.96}, "sites": [["Ti", "2e", 0.2166, 0.25, 0.3217], ["Ta", "2e", 0.3611, 0.25, 0.0346], ["Ta", "2e", 0.5003, 0.25, 0.7447], ["Ta", "2e", 0.7845, 0.25, 0.1794], ["Nb", "2e", 0.0664, 0.25, 0.6099], ["Nb", "2e", 0.6414, 0.25, 0.4614], ["Nb", "2e", 0.931, 0.25, 0.8998]], "relaxed_in": "r²SCAN", "starting_structure": "a calculated one from the Alexandria database"}, "values": {"mean_charges_e": {"Ti": 0.99, "Ta": -0.21, "Nb": -0.12}, "charges_of_unlike_sites_e": {"Ta1": -0.12, "Ta2": -0.27, "Ta3": -0.22, "Nb1": -0.11, "Nb2": -0.17, "Nb3": -0.09}, "mean_basin_volumes_Å3": {"Ti": 11.8, "Ta": 19.2, "Nb": 18.6}}, "ground_state": {"method": "r²SCAN", "program": "our DFT code", "energy_above_hull_meV_per_atom": 29, "magnetic_order": "none"}, "run_times": {"this_property": ["Our DFT code, r²SCAN single point with Bader charges (14 atoms, 378 k-points): 26 s on 16 vCPUs (AMD EPYC)."]}}